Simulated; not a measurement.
{"formula": "CdZn3Se4", "space_group": "P-43m", "property": "vacancy", "of": {"defect": "Se vacancy", "charge": 0}, "method": {"name": "r²SCAN supercell, relaxed in a fixed cell", "program": "dft", "known_error": "In 25 pure metals the vacancy's energy was 0.3 eV from the measured one on average and up to 1.1 eV off, and five vacancies other than O's in compounds with a gap were 0.2 to 1.1 eV too low; no alloy or metallic compound was checked, and of magnetic compounds only two oxides, whose O vacancies were 0.3 and 0.9 eV too high."}, "notes": ["It is in a supercell of 64 atoms that repeats every 11.6 Å.", "In the compound the chemical potential of Se is at most its element's, and wherever it is lower, the vacancy costs less by as much.", "Only the neutral defect was calculated, though in a crystal with a gap a charged one may cost less.", "The remaining notes are on the crystal's structure and ground state.", "The gap in r²SCAN is typically 20 to 30% too narrow, by our tests."], "caution": "The crystal's structure or ground state is in some doubt; see the notes after the results.", "values": {"formation_energy_with_its_atom_put_in_its_element_eV": 3.39, "the_same_with_no_atom_moved_eV": 4.34, "element_as": "trigonal Se (space group P3_121)", "change_of_net_moment_muB": 0.0}, "structure": {"cell": {"a": 5.783}, "sites": [["Cd", "1a", 0, 0, 0], ["Zn", "3c", 0, 0.5, 0.5], ["Se", "4e", 0.2615, 0.2615, 0.2615]], "relaxed_in": "r²SCAN", "starting_structure": "a calculated one from the Materials Project"}, "ground_state": {"method": "r²SCAN", "program": "dft", "energy_above_hull_meV_per_atom": 14, "magnetic_order": "none"}, "notes_on_the_results": {"notes": ["Relaxing moves the nearest atoms: 3 Zn by between 0.19 Å inwards and 0.53 Å outwards; 1 Cd by 1.08 Å inwards. The distances that shorten by 0.4 Å or more, to under 3.6 Å, are 2 Cd–Zn from 4.09 to 2.96 Å.", "The crystal's gap in r²SCAN is 1.57 eV, and the vacancy leaves no level deep in it, and no free electrons or holes. Its filled levels lie in the valence band or near it, so any electrons that it frees lie that low, which doesn't rule out a deep donor.", "A learned potential (PET-OMat) gave DFT its first guess. It also pushed the atoms around this vacancy to look for other minima, and the lowest that it reached in that way led DFT to the form that counts. Such a search can miss a still lower one. Also relaxed: the same site from its first guess, 0.06 eV higher (its largest move is Cd's 1.20 Å and its shortest new contact is Cd–Zn at 3.19 Å).", "The remaining notes are on the crystal's structure and ground state.", "Learned potentials relaxed some other structures of this formula and put them higher, and DFT didn't calculate them, so one may still be lower."]}, "run_times": {"this_property": ["The learned potential PET-OMat, relaxations of a supercell with a vacancy (63 atoms, 1 defect position): 27 s on 16 vCPUs (Intel Xeon).", "r²SCAN relaxation in a fixed cell, 4 runs (4 k-points): from 29 s (63 atoms, 5 steps) to 46 s (63 atoms, 8 steps) on 16 vCPUs (AMD EPYC), summing to 2.6 min.", "r²SCAN single point, 8 runs (63 atoms): from 26 s (4 k-points, spin-polarised) to 89 s (3×3×3 k-mesh) on 16 vCPUs (AMD EPYC), summing to 6.2 min.", "r²SCAN single point, 3 runs: from 7 s (8 atoms, 6×6×6 k-mesh) to 44 s (63 atoms, 4 k-points) on 4 vCPUs, summing to 59 s.", "Together these used 2.5 vCPU-hours.", "Its runs, timed or not, include those on the perfect crystal, but not any shared ones behind its element's energy."]}}